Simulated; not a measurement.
{"formula": "NiZrTeO6", "space_group": "P-31c", "property": "band gap", "method": {"name": "HSE06, without phonons or spin–orbit coupling, but for the values that name the coupling", "program": "dft", "known_error": "In our tests on 44 magnetic insulators of 3d metals, HSE06 missed the measured gap, mostly an edge of absorption, by 0.7 eV on average, and was usually too wide."}, "notes": ["HSE06's band edges were sought on its k-mesh, at points where the ground state's bands lie at or near their edges, and where its own levels pointed to a narrower gap. So a place that symmetry doesn't fix is usually taken from those bands, and is only rough.", "Excitations within a partly filled d shell can absorb light far below this gap.", "That is with the moments along c, and is only an estimate, since a magnet's band edges may be other states in the two methods.", "Coordinates of k are in the reciprocal axes of the conventional cell.", "The remaining notes are on the crystal's structure and ground state.", "r²SCAN+U can choose the wrong magnetic order, or give one to a crystal that really has none."], "values": {"band_gap_eV": 4.31, "gap_type": "indirect", "valence_top_at": "near k = (0.62, −0.29, 0.27)", "conduction_bottom_at": "Γ", "least_direct_gap_eV": 4.52, "least_direct_gap_at": "Γ", "band_gap_with_spin_orbit_eV": 4.32, "sizes_of_the_largest_moments_within_atomic_spheres_μB": {"Ni": 1.77}}, "structure": {"cell": {"a": 5.272, "c": 8.773}, "sites": [["Ni", "2b", 0, 0, 0], ["Zr", "2c", "1/3", "2/3", 0.25], ["Te", "2d", "2/3", "1/3", 0.25], ["O", "12i", 0.0247, 0.36, 0.6303]], "relaxed_in": "r²SCAN+U (U = 2.4 eV on Ni)", "starting_structure": "a calculated one from the Alexandria database"}, "ground_state": {"method": "r²SCAN+U", "program": "dft", "energy_above_hull_meV_per_atom": 141, "band_gap_eV": 3.2, "band_gap_with_spin_orbit_eV": 3.21, "magnetic_order": "antiferromagnetic"}, "notes_on_the_results": {"notes": ["The gap with spin–orbit coupling is HSE06's, plus the 0.01 eV that the coupling adds to the gap in r²SCAN+U on this structure."]}, "run_times": {"this_property": ["HSE06 single point with band energies (18 atoms, 24 k-points, bands at 2 k-points, spin-polarised): 43 s on 16 vCPUs (AMD EPYC)."]}}